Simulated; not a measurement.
{"formula": "LaNbO4", "space_group": "P2/c", "property": "large polarons", "method": {"name": "r²SCAN, by Fröhlich's model and Feynman's solution of it, from the band masses, the Born charges and the vibrations at Γ", "program": "dft", "known_error": "In our tests on six simple semiconductors and halides, the electrons' coupling lay within 20% of the value that follows from measurements in five (listed by Devreese, arXiv:cond-mat/0004497) and was half of it in CuCl (whose measured phonon we took from memory), and holes, edges of d or f bands and compounds of Pb, Bi or Po weren't tested."}, "notes": ["Masses are in electron masses, at the polar phonons' energy from each band edge, and α is the Fröhlich coupling. The model leaves out short-range forces, which can trap a carrier whatever its α.", "Here k is in the reciprocal vectors of the cell that is given.", "The remaining notes are on the crystal's structure and ground state.", "In a wide-gap oxide of Ti, V, Nb, Ta, Mo or W, the gap in r²SCAN is typically 0 to 15% below the measured edge of absorption, by our tests."], "caution": "Some of these results are doubtful; see the notes after them.", "values": {"electron_frohlich_coupling": 3.3, "electron_polaron_binding_meV": 238, "electron_polaron_mass_m_e": 4.1, "hole_frohlich_coupling": 3.47, "hole_polaron_binding_meV": 250, "hole_polaron_mass_m_e": 4.7, "mean_longitudinal_polar_phonon_meV": 69}, "structure": {"cell": {"a": 5.299, "b": 5.711, "c": 5.496, "beta": 95.76}, "sites": [["La", "2e", 0, 0.2396, 0.25], ["Nb", "2f", 0.5, 0.69, 0.25], ["O", "4g", 0.2627, 0.0981, 0.6105], ["O", "4g", 0.275, 0.4393, 0.9834]], "relaxed_in": "r²SCAN", "starting_structure": "a calculated one from the Alexandria database"}, "ground_state": {"method": "r²SCAN", "program": "dft", "energy_above_hull_meV_per_atom": 7, "magnetic_order": "none"}, "notes_on_the_results": {"notes": ["ε∞ is 4.56 and ε₀ is 17.6, and 1/ε∞ − 1/ε₀, as a mean over directions, is 0.162. The longitudinal polar modes that screen most lie between 29 and 101 meV. One mean stands for them only roughly.", "Electrons, at a point near k = (0.36, 0.5, 0.33): the conductivity mass is 1.9, and α uses ⟨√m⟩² = 2.0. Summed over the polar modes, α is 3.30, and with a mean phonon of 69 meV the length √(ħ/2mω) is 5.3 Å. The polaron is bound by 238 meV, and its mass is 4.1. So heavy a carrier, with so short a length, may really be a small polaron, which this model doesn't describe.", "Holes, at Γ: the conductivity mass is 2.1, and α uses ⟨√m⟩² = 2.2. Summed over the polar modes, α is 3.47, and with a mean phonon of 69 meV the length √(ħ/2mω) is 5.0 Å. The polaron is bound by 250 meV, and its mass is 4.7. So heavy a carrier, with so short a length, may really be a small polaron, which this model doesn't describe. Another valley at a point near k = (0.3, 0.5, −0.31), 0.09 eV further from the gap, is left out.", "The remaining notes are on the crystal's structure and ground state.", "The crystal lies 7 meV per atom above another structure of this formula, a measured one (COD 1525401) in space group C2/c."]}, "run_times": {"this_property": ["r²SCAN DFPT Γ-point phonons, permittivity and Born charges with their ground state (12 atoms, 60 k-points, further k-points of its own for the field's response): 22 s on 16 vCPUs (AMD EPYC).", "r²SCAN single point with band energies, 2 runs (12 atoms, 60 k-points): 7 s (bands at 105 k-points) and 10 s (bands at 393 k-points) on 16 vCPUs (AMD EPYC).", "r²SCAN single point with band energies, 4 runs (12 atoms, 60 k-points): from 5 s to 6 s (both of those: bands at 10 k-points) on 4 vCPUs (AMD EPYC), summing to 23 s.", "Together these used 12 vCPU-minutes."]}}